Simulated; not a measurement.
{"formula": "Sr2Ni4InSb3", "space_group": "P-4m2", "property": "plasma frequency and Fermi velocity", "method": {"name": "r²SCAN", "program": "The DFT code and BoltzTraP2 26.3.1", "known_error": "In our tests on 28 metals, its plasma frequencies missed the measured ones by 13% in the median and were mostly too high, most of all in the magnets Fe and FeSn, at 1.7 and 2.6 times the measured."}, "notes": ["BoltzTraP2 interpolated the bands from 1650 irreducible k-points. The sums over the Fermi surface are at 300 K, without spin–orbit coupling. The plasma frequency is Drude's, unscreened. All electrons are taken to have one mean free path λ, which isn't calculated. Correlations that make electrons heavier are left out."], "values": {"plasma_frequency_eV": 4.25, "rms_fermi_velocity_1e5_m_per_s": 4.93, "resistivity_times_mean_free_path_1e-16_ohm_m2": 14.1, "lowest_plasma_frequency_eV": 3.57, "highest_plasma_frequency_eV": 4.55, "resistivity_times_mean_free_path_along_best_axis_1e-16_ohm_m2": 12.2, "resistivity_times_mean_free_path_along_worst_axis_1e-16_ohm_m2": 20.4}, "structure": {"cell": {"a": 4.447, "c": 10.356}, "sites": [["Sr", "2g", 0, 0.5, 0.2408], ["Ni", "1a", 0, 0, 0], ["Ni", "1b", 0.5, 0.5, 0], ["Ni", "2g", 0, 0.5, 0.6292], ["In", "1c", 0.5, 0.5, 0.5], ["Sb", "1d", 0, 0, 0.5], ["Sb", "2g", 0, 0.5, 0.8759]], "relaxed_in": "r²SCAN", "starting_structure": "a calculated one from the Alexandria database"}, "ground_state": {"method": "r²SCAN", "program": "dft", "energy_above_hull_meV_per_atom": 37, "magnetic_order": "none"}, "notes_on_the_results": {"notes": ["The plasma frequency is 4.55 eV in the ab plane and 3.57 along c, with a root mean square of 4.25. On their own k-mesh, these sums have 0.58 states per eV and atom at the Fermi level.", "The resistivity times λ is 12.2 × 10⁻¹⁶ Ω m² in the ab plane and 20.4 along c, with a harmonic mean of 14.1."]}, "run_times": {"this_property": ["r²SCAN single point with band energies (10 atoms, 256 k-points, bands at 50 k-points): 31 s on 4 vCPUs (AMD EPYC).", "r²SCAN single point with band energies, 9 runs (10 atoms, 256 k-points): from 15 s (bands at 105 k-points) to 42 s (bands at 825 k-points) on 16 vCPUs, summing to 4.6 min.", "BoltzTraP2, band interpolation and Boltzmann transport, 5 runs (10 atoms, 7 bands): from 3 s (50 irreducible k-points) to 19 s (1,650 irreducible k-points) on 4 vCPUs (Intel Xeon), summing to 38 s.", "Together these used 78 vCPU-minutes."]}}